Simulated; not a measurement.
{"formula": "Ba2Mg4GaSi3", "space_group": "P-4m2", "property": "relaxed structure and formation energy", "method": {"name": "r²SCAN", "program": "dft", "known_error": "On alloys and other crystals with few anions or none in our tests, it missed measured formation enthalpies by 0.05 eV per atom and volumes by 1.5% on average. Its competing phases and elements may have used any of our builds. Put on one zero, their energies agreed within 0.13 meV per atom in nine of ten, but about one magnetic run in fifty ended in another state."}, "notes": ["A learned potential took the relaxation's first steps, and DFT finished it. No distortion of lower symmetry was looked for, except any that an order of spins or orbitals brings, so the crystal may be unstable against one.", "The hull is built from a list of measured and predicted phases of these elements, in the same method. Most of those were relaxed by a learned potential and then loosely by DFT, which in a few left the potential's cell as it was.", "The states at the Fermi level are averaged over about 0.1 eV.", "A label such as Mg1 counts that element's sites, in the structure's order.", "The formation energy is relative to bcc Ba, hcp Mg, α-Ga and diamond Si.", "Our list of phases has no other structure of this formula, so none was compared."], "structure": {"cell": {"a": 4.632, "c": 11.448}, "sites": [["Ba", "2g", 0, 0.5, 0.2495], ["Mg", "1a", 0, 0, 0], ["Mg", "1b", 0.5, 0.5, 0], ["Mg", "2g", 0, 0.5, 0.6309], ["Ga", "1c", 0.5, 0.5, 0.5], ["Si", "1d", 0, 0, 0.5], ["Si", "2g", 0, 0.5, 0.8669]], "relaxed_in": "r²SCAN", "before_relaxation": {"source": "a calculated one from the Alexandria database", "space_group": "P-4m2", "cell": {"a": 4.65, "c": 11.467}, "sites": [["Ba", "2g", 0, 0.5, 0.2498], ["Mg", "1a", 0, 0, 0], ["Mg", "1b", 0.5, 0.5, 0], ["Mg", "2g", 0, 0.5, 0.6305], ["Ga", "1c", 0.5, 0.5, 0.5], ["Si", "1d", 0, 0, 0.5], ["Si", "2g", 0, 0.5, 0.8668]]}}, "values": {"formation_energy_eV_per_atom": -0.348, "energy_above_hull_meV_per_atom": 55, "cohesive_energy_eV_per_atom": 3.12, "band_gap_eV": 0.0, "states_at_fermi_level_per_eV_per_atom": 0.44, "unenhanced_sommerfeld_coefficient_mJ_per_K2_per_mol_of_atoms": 1.03, "density_g_per_cm3": 3.55, "volume_Å3_per_atom": 24.56, "magnetic_order": "none", "dimensions_of_bonding": 3, "is_polar": false, "nearest_neighbours_Å": {"Mg–Si": 2.7, "Mg–Ga": 2.76, "Ba–Si": 3.54}, "neighbours": {"Ba": "6 Si (4 at 3.54 and 2 at 3.69 Å), 8 Mg (4 at 3.55 and 4 at 3.68 Å) and 2 Ga at 3.69 Å [1 more Si at 4.38 Å]", "Mg1 and Mg2": "4 Si at 2.77 Å, 4 Mg at 3.28 Å and 4 Ba at 3.68 Å", "Mg3": "3 Si (1 at 2.70 and 2 at 2.76 Å), 2 Ga at 2.76 Å and 4 Ba at 3.55 Å", "Ga": "4 Mg at 2.76 Å, 4 Si at 3.28 Å and 4 Ba at 3.69 Å", "Si1": "4 Mg at 2.76 Å, 4 Ga at 3.28 Å and 4 Ba at 3.69 Å [distorted cuboctahedron]", "Si2": "5 Mg (1 at 2.70 and 4 at 2.77 Å) and 4 Ba at 3.54 Å"}, "lowest_mixture_of_other_formulas": [{"formula": "BaMg2Si2", "space_group": "I4/mmm", "share_of_atoms": 0.5, "formation_energy_eV_per_atom": -0.403, "structure_is_from": "the Materials Project"}, {"formula": "BaMg2GaSi", "space_group": "I4mm", "share_of_atoms": 0.5, "formation_energy_eV_per_atom": -0.403, "structure_is_from": "OQMD"}], "energy_above_that_mixture_meV_per_atom": 55}, "notes_on_the_results": {"notes": ["No lower state came from starting with parallel or opposed spins."]}, "run_times": {"relaxation_and_ground_state": ["The learned potential PET-MAD, first guess at the structure, which DFT may not use (10 atoms): 14 s on 4 vCPUs (AMD EPYC).", "r²SCAN single point, 9 runs: from 12 s (10 atoms, 36 k-points, spin-polarised) to 32 s (10 atoms, 128 k-points, spin-polarised, light settings) on 4 vCPUs, summing to 3.0 min.", "r²SCAN single point (20 atoms, 64 k-points, spin-polarised, light settings): 16 s on 16 vCPUs (AMD EPYC).", "r²SCAN relaxation (10 atoms, 144 k-points, 5 steps): 17 s on 4 vCPUs (AMD EPYC).", "r²SCAN relaxation (10 atoms, 384 k-points, 4 steps): 10 s on 16 vCPUs (AMD EPYC).", "r²SCAN single point with band energies (10 atoms, 196 k-points, bands at 101 k-points): 11 s on 16 vCPUs (AMD EPYC).", "Together these used 24 vCPU-minutes."]}}